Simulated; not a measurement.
{"property": "core-level binding energies and their shifts (XPS)", "surface": "hydroxylated α-Al₂O₃(0001), with 15.3 bridging OH per nm²", "species": "What this step leaves on the surface.", "step": "Neutral ligand's displacement, on hydroxylated α-Al₂O₃(0001), with 15.3 bridging OH per nm²: a surface O displaces CO from W(CO)₆", "equation": "W(CO)₆ → W(CO)₅* + CO", "notation": "A star marks what is bound to the surface. CO is carbonyl.", "molecules": ["W(CO)₆, hexacarbonyltungsten", "CO, carbon monoxide"], "structure_from": "r²SCAN+rVV10 in our DFT code relaxed it, after a search with a learned potential. In that functional the step's energy is +0.35 eV, where a negative one is downhill. That doesn't show that the step occurs, and the product may have lower forms.", "series": ["Core levels after a step on several surfaces: a surface X displaces CO from W(CO)₆, changing the surface", "Core levels after a step on hydroxylated α-Al₂O₃(0001), with 15.3 bridging OH per nm²: a surface O displaces CO from M(CO)₆, changing the central atom M"], "slab": "The slab was cut from the bulk crystal, with 4 Al–O₃–Al layers, of which the lowest is held. Each outer Al was replaced by three H. Its back is bare and relaxed. Here its cell has 49 Al, 89 O, 21 H, W and 5 C in all, on 1.37 nm², which makes 0.73 of the added species per nm².", "definition": "A binding energy is the energy that takes one electron out of that atom's core shell, with the other electrons relaxed and the nuclei held, as in the main line of an X-ray photoelectron spectrum (XPS). It counts from the clean face's vacuum level, with the substrate's own lines held where they are on the clean face, as spectra are aligned in practice. A measured spectrum counts from the sample's Fermi level, and so lies several eV lower, so it's the distances between the lines here, the substrate's included, that compare with one. A shift is this line less the other, so that a positive one is a higher binding energy. Its initial-state part is the change in the depth of the shell's Kohn–Sham level without a hole, and its final-state part is the rest, which is negative where the hole is better screened. Satellites, multiplets and vibrations are left out.", "method": "Plane-wave PAW DFT in VASP 6.6.1, in r²SCAN, HSE06 and PBEsol, all on that one structure, with a cutoff of 450 eV, real-space projectors, Gaussian smearing of 0.05 eV, the Γ point, and the Coulomb kernel cut off across the vacuum. The PAW files are Al_GW, O, H, W_sv_GW and C. Each energy is the difference of two self-consistent total energies, with and without the hole (ΔSCF). The hole is spherical and has no spin, and the rest of the core is frozen. The runs have no spin. The electron leaves the slab. Our own classical correction turns the thin slab, with a hole in every cell, into a thick solid with one hole. It treats the hole as a charge in a layered dielectric (after Komsa and Pasquarello, Phys. Rev. Lett. 110, 095505, 2013), whose permittivity is the slab's own answer to a field in r²SCAN. With a hole the bands' fillings are held, with few or no empty bands, so VASP's warnings of too few bands and of their order are expected. The energy is minimised until a step gains under 3 meV, or for at most 16 steps (twice, if those still gain over 30), in PBEsol from the ground state's orbitals, and then in each other functional from the last one's. That aims at the state which grows out of the ground state, though where the hole pulls an empty level down, electrons can drift into it. Charges are Bader's, from critic2, and count the hole's own. They're only a rough guide to a shift, since a hole makes its atom's basin swell, and the border between two atoms of one element moves easily. So a species' gain of Bader electrons overstates what the hole draws from the slab, most of all where its atom is bonded to the surface. A bond here is a distance within about 0.4 Å of the sum of two covalent radii.", "scale": "The calculation gives only differences, so each functional is made to match one measured line of each element, which no shift depends on: W 4f7/2 at 31.4 eV from the Fermi level in tungsten (as given by the X-Ray Data Booklet), with HSE06 made to match r²SCAN on a smaller cell of it; O 1s at 539.9 eV in H2O gas (as given by Ozaki et al., 2016); C 1s at 290.84 eV in CH4 gas (as given by Wang and Chong, 2025); Al 2p3/2 at 72.7 eV from the Fermi level in aluminium (as given by Preobrajenski et al., 2021), with HSE06 made to match r²SCAN on AlCl3 gas instead. ", "known_errors": "Our lab check was on OH, water and small molecules on oxides, half of them on TiO₂. r²SCAN missed 14 measured shifts between two lines of one element in one sample by 0.30 eV on average, or 11% of their mean size (HSE06 by 0.31 eV and PBEsol by 0.29 eV), and by 1.1 at most, and had the right sign in 14 of the 14 of 0.2 eV or more. It missed 4 distances between lines of unlike elements by 0.34 eV on average, or 0.16% (HSE06 by 0.26 eV and PBEsol by 0.53 eV), and by 0.5 at most. That met our own marks. It had no case like this one, with such a species on this sort of substrate, so these values' errors may be larger. A transition metal's own line in a compound is less sure: r²SCAN missed 6 measured shifts of Ti, Cr, Fe and Co between gases by 0.45 eV on average, or 18% (HSE06 by 0.30 eV). The scale of W and Al is set in a metallic crystal, and carries over to other materials less well. On such scales r²SCAN's binding energies of gases were off from measurements by -0.1 to +0.1 eV for Sn, -1.2 to -0.3 eV for Ti, -1.1 to -0.3 eV for Cr, +0.3 to +0.4 eV for Fe and +0.2 to +0.9 eV for Co (at most 0.3%), and no other element was tested. A distance between such a line and another element's has that error too, and shifts between like compounds should be surer. On the molecules by which we chose the PAW files, r²SCAN's shifts differed on average from those of all-electron PySCF, whose whole core relaxes, by 0.07 eV for W (1%; 4 molecules; 0.03 eV in the final-state part alone), 0.03 eV for O (2%; 8 molecules; 0.05 eV in the final-state part alone), 0.05 eV for C (1%; 10 molecules; 0.03 eV in the final-state part alone) and 0.15 eV for Al (6%; 6 molecules; 0.09 eV in the final-state part alone). In tests on a few insulators and semiconductors, a line moved by 0.03 eV on average and 0.16 at most with the holes twice as far apart, at the same coverage (21 holes, in PBEsol); by 0.03 eV on average and 0.10 at most with a thicker slab (9 holes, in PBEsol); by 0.01 eV on average and 0.08 at most with a finer k-mesh (15 holes, in PBEsol); by 0.03 eV on average and 0.13 at most with a cutoff of 600 eV and exact projectors (9 holes, in r²SCAN). Between our thin slabs of one compound, the distance of the substrate's own lines from each other varies by up to about 0.4 eV (0.7 in SrTiO₃). No shift of a surface species from a free molecule was checked against measurements, and such a one also has the error of the face's vacuum level. The lines are for this coverage, and include the field of the species in the other cells. In three PBEsol tests outside metals, a quarter of the coverage moved a line by 0.14 to 0.37 eV, or 14 to 27% of the species' change to the vacuum level. A line also depends on its structure: bonds 0.02 Å shorter moved one molecule's Hf 4f by 0.22 eV.", "substrate": {"about": "Its own lines are of a hole on one atom near the clean slab's middle, which is only 4 Å under its outermost atoms, moved by their initial-state shifts to the mean of that element's atoms there.", "binding_energy_eV": {"Al 2p3/2": {"r²SCAN": 77.52, "HSE06": 77.42, "PBEsol": 77.28}, "O 1s": {"r²SCAN": 534.24, "HSE06": 534.16, "PBEsol": 534.34}}, "standard_deviation_of_those_atoms'_levels_in_r²SCAN_eV": {"Al": 0.13, "O": 0.04}, "electronic_permittivity_in_the_slab's_middle_in_r²SCAN": 3.2, "change_of_the_vacuum_level_from_the_clean_face's_in_r²SCAN_eV": 1.24}, "lines": [{"line": "W 4f7/2", "atom": "W1", "which_is": "W in C5O5W, bonded to 5 C, and to O of the surface", "atoms_like_it_with_itself": 1, "bond_lengths_ang": {"C": [1.96, 2.03, 2.03, 2.04, 2.04], "surface O": [2.36]}, "height_over_the_clean_face's_outermost_heavy_atom_ang": 2.5, "binding_energy_eV": {"r²SCAN": 36.11, "HSE06": 35.88, "PBEsol": 36.08}, "in_r²SCAN": {"bader_charge_without_and_with_the_hole_e": [1.6, 1.36], "species'_gain_of_bader_electrons_with_the_hole": 0.16, "correction_for_the_hole's_images_already_included_eV": 2.61}}, {"line": "O 1s", "atom": "O2", "which_is": "O in C5O5W, bonded to C", "atoms_like_it_with_itself": 1, "bond_lengths_ang": {"C": [1.15]}, "height_over_the_clean_face's_outermost_heavy_atom_ang": 5.6, "binding_energy_eV": {"r²SCAN": 536.89, "HSE06": 536.83, "PBEsol": 536.93}, "shifts": [{"from": "the substrate's own line", "eV": {"r²SCAN": 2.64, "HSE06": 2.67, "PBEsol": 2.59}, "initial-state_part_in_r²SCAN_eV": 2.79, "final-state_part_in_r²SCAN_eV": -0.15}], "in_r²SCAN": {"bader_charge_without_and_with_the_hole_e": [-1.16, -0.67], "species'_gain_of_bader_electrons_with_the_hole": 0.13, "correction_for_the_hole's_images_already_included_eV": 2.7}}, {"line": "O 1s", "atom": "O3", "which_is": "O in C5O5W, bonded to C", "atoms_like_it_with_itself": 4, "bond_lengths_ang": {"C": [1.15]}, "height_over_the_clean_face's_outermost_heavy_atom_ang": 2.8, "binding_energy_eV": {"r²SCAN": 537.61, "HSE06": 537.62, "PBEsol": 537.59}, "shifts": [{"from": "the substrate's own line", "eV": {"r²SCAN": 3.37, "HSE06": 3.47, "PBEsol": 3.25}, "initial-state_part_in_r²SCAN_eV": 3.58, "final-state_part_in_r²SCAN_eV": -0.21}], "in_r²SCAN": {"bader_charge_without_and_with_the_hole_e": [-1.15, -0.7], "species'_gain_of_bader_electrons_with_the_hole": 0.13, "range_of_the_like_atoms'_initial-state_shifts_from_this_one_eV": [-0.1, 0.1], "correction_for_the_hole's_images_already_included_eV": 2.59}}, {"line": "C 1s", "atom": "C4", "which_is": "C in C5O5W, bonded to O and W", "atoms_like_it_with_itself": 1, "bond_lengths_ang": {"O": [1.15], "W": [1.96]}, "height_over_the_clean_face's_outermost_heavy_atom_ang": 4.5, "binding_energy_eV": {"r²SCAN": 290.71, "HSE06": 291.02, "PBEsol": 290.73}, "in_r²SCAN": {"bader_charge_without_and_with_the_hole_e": [0.82, 0.22], "species'_gain_of_bader_electrons_with_the_hole": 0.14, "correction_for_the_hole's_images_already_included_eV": 2.63}}, {"line": "C 1s", "atom": "C5", "which_is": "C in C5O5W, bonded to O and W", "atoms_like_it_with_itself": 4, "bond_lengths_ang": {"O": [1.15], "W": [2.04]}, "height_over_the_clean_face's_outermost_heavy_atom_ang": 2.6, "binding_energy_eV": {"r²SCAN": 291.21, "HSE06": 291.6, "PBEsol": 291.21}, "in_r²SCAN": {"bader_charge_without_and_with_the_hole_e": [0.84, 0.29], "species'_gain_of_bader_electrons_with_the_hole": 0.14, "range_of_the_like_atoms'_initial-state_shifts_from_this_one_eV": [-0.03, 0.08], "correction_for_the_hole's_images_already_included_eV": 2.59}}, {"line": "O 1s", "atom": "O6", "which_is": "surface O bonded to H and 2 Al, and to W of the species", "atoms_like_it_with_itself": 1, "bond_lengths_ang": {"H": [0.98], "Al": [1.88, 2.11], "species W": [2.36]}, "hydrogen_bonds": ["donated to O, 2.05 Å from the H", "donated to O, 2.10 Å from the H"], "height_over_the_clean_face's_outermost_heavy_atom_ang": 0.2, "binding_energy_eV": {"r²SCAN": 535.89, "HSE06": 535.81, "PBEsol": 535.91}, "shifts": [{"from": "the substrate's own line", "eV": {"r²SCAN": 1.65, "HSE06": 1.66, "PBEsol": 1.57}, "initial-state_part_in_r²SCAN_eV": 1.49, "final-state_part_in_r²SCAN_eV": 0.16}], "in_r²SCAN": {"bader_charge_without_and_with_the_hole_e": [-1.47, -0.93], "correction_for_the_hole's_images_already_included_eV": 2.34}}], "agreement_of_the_functionals": {"shifts_whose_sign_they_agree_on": 3, "shifts_whose_sign_they_disagree_on": 0, "their_mean_span": "0.13 eV, or 5% of the shifts' mean size"}, "clean_face's_top_atoms'_binding_energies_in_r²SCAN_eV": ["O bonded to H and 2 Al, 0.0 Å deep: 535.89", "O bonded to 4 Al, 2.2 Å deep: 534.48"], "structure": {"about": "In Å, with z along the outward normal. The atoms with lines are numbered, and the rest of the species and the slab's nearest atoms follow.", "cell_ang": [[12.576, 0.0, 0.0], [-6.288, 10.891, 0.0], [0.0, 0.0, 23.0]], "atoms": ["W1 0.00 0.00 0.00", "O2 -0.06 -0.06 3.11", "O3 -2.09 -2.39 0.23", "C4 -0.04 -0.04 1.96", "C5 -1.34 -1.54 0.06", "O6 0.18 0.07 -2.36", "C -1.53 1.31 0.29", "O -2.37 2.02 0.65", "C 1.51 -1.33 0.24", "O 2.35 -2.07 0.52", "C 1.33 1.53 0.16", "O 2.06 2.39 0.37", "H 0.94 0.68 -2.46", "Al 0.54 -1.45 -3.41", "Al -1.28 0.64 -3.77", "H -1.19 1.89 -1.70", "H 2.43 -1.98 -1.74", "H 1.33 3.09 -1.70", "H -2.34 0.01 -1.68", "H -0.16 -2.91 -1.73", "O -2.42 -0.33 -2.58", "O -1.50 2.11 -2.59", "O -0.84 -0.96 -4.64", "O -0.57 -2.57 -2.53", "O 1.65 -0.48 -4.65", "H -2.72 -2.41 -2.48", "O 2.10 -1.92 -2.63", "O 2.98 0.55 -2.55", "O -0.07 1.76 -4.67", "O 1.17 2.77 -2.58", "H 3.33 0.26 -1.70", "H -1.38 -4.76 -1.67", "O -3.47 -3.02 -2.53", "H 2.47 4.95 -1.70", "Al -0.36 3.25 -3.44", "H -3.62 2.27 -2.51"]}, "run_times": ["the ground state of a slab in VASP, in PBEsol and then r²SCAN and then HSE06, with its answer to a field (165 atoms): 2,836 s on 16 vCPUs (Intel Xeon).", "a core hole of a slab in VASP, in PBEsol and then r²SCAN and then HSE06, 6 runs (165 atoms): 1,115 to 2,187 s each on 16 vCPUs (AMD EPYC, Intel Xeon)."]}